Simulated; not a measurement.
{"formula": "Ho6Zn23", "space_group": "Fm-3m", "property": "shifts of the vibrations at Γ with pressure", "method": {"name": "harmonic modes at Γ, from force constants by perturbation theory in r²SCAN, in cells with 2% less and more volume, with the shape and atoms relaxed", "program": "Our DFT code, with our own scripts for the modes and their slopes", "known_error": "In our only test on a metal, Sb, the slope was nearly twice the measured one, while in 14 insulators without moments, half of 62 measured slopes, all under 10 cm⁻¹ per GPa, were met within 0.4."}, "notes": ["A Grüneisen parameter is −d ln ν/d ln V, and a slope is that times the frequency over the bulk modulus, both at zero pressure and 0 K.", "In our tests, two codes' Grüneisen parameters differed by up to 0.15 for lines above 170 cm⁻¹, and mostly by up to 0.4 for those from 90 to 150, and none under 90 was compared. For a line near 90 cm⁻¹ that pressure softens fast, they were −5.9 and −4.4.", "In our tests on 20 non-magnetic metals in r²SCAN, 1.5 times the k-points along each axis changed the highest line's Grüneisen parameter by 3% or less in 18, and by 10 and 14% in the other two.", "The k-points can move a metal's low modes far: in our tests a denser mesh raised one by half in one metal, and made a large imaginary one real in another.", "Our tests of these vibrations against measurement had no crystal with a partly filled 4f shell in the core.", "The remaining notes are on the crystal's structure and ground state.", "Ho is calculated as trivalent, with its 4f electrons held in the core, so their moment and levels are left out. Its PAW file is pslibrary's, regenerated with an added f projector that was set by agreement with VASP."], "caution": "Some of these results are doubtful; see the notes after them.", "structure": {"cell": {"a": 12.497}, "sites": [["Ho", "24e", 0.293, 0, 0], ["Zn", "4a", 0, 0, 0], ["Zn", "24d", 0, 0.25, 0.25], ["Zn", "32f", 0.1233, 0.1233, 0.1233], ["Zn", "32f", 0.3281, 0.3281, 0.3281]], "relaxed_in": "r²SCAN", "starting_structure": "a calculated one from the Materials Project"}, "values": {"highest_mode_slope_cm-1_per_GPa": 4.8, "highest_mode_gruneisen_parameter": 1.8, "least_gruneisen_parameter_of_modes_from_50_cm-1": 1.5, "modes": [{"frequency_cm-1": 51, "symmetry": "Eg", "allowed_in": "Raman", "gruneisen_parameter": 1.7, "slope_cm-1_per_GPa": 1.0, "kinetic_energy_and_motion": "Ho 79%, Zn 21%"}, {"frequency_cm-1": 62, "symmetry": "T1u", "allowed_in": "infrared", "gruneisen_parameter": 2.4, "slope_cm-1_per_GPa": 1.7, "kinetic_energy_and_motion": "Zn 81%, Ho 19%"}, {"frequency_cm-1": 87, "symmetry": "T2u", "allowed_in": "neither Raman nor infrared", "gruneisen_parameter": 1.6, "slope_cm-1_per_GPa": 1.6, "kinetic_energy_and_motion": "Zn 91%"}, {"frequency_cm-1": 90, "symmetry": "T2g", "allowed_in": "Raman", "gruneisen_parameter": 1.8, "slope_cm-1_per_GPa": 1.9, "kinetic_energy_and_motion": "Ho 55%, Zn 45%"}, {"frequency_cm-1": 94, "symmetry": "T1u", "allowed_in": "infrared", "gruneisen_parameter": 1.7, "slope_cm-1_per_GPa": 1.8, "kinetic_energy_and_motion": "Ho 66%, Zn 34%"}, {"frequency_cm-1": 96, "symmetry": "A1g", "allowed_in": "Raman", "gruneisen_parameter": 2.1, "slope_cm-1_per_GPa": 2.3, "kinetic_energy_and_motion": "Ho 91%"}, {"frequency_cm-1": 97, "symmetry": "T1g", "allowed_in": "neither Raman nor infrared", "gruneisen_parameter": 1.5, "slope_cm-1_per_GPa": 1.7, "kinetic_energy_and_motion": "Ho 79%, Zn 21%"}, {"frequency_cm-1": 99, "symmetry": "T2u", "allowed_in": "neither Raman nor infrared", "gruneisen_parameter": 1.6, "slope_cm-1_per_GPa": 1.8, "kinetic_energy_and_motion": "Ho 75%, Zn 25%"}, {"frequency_cm-1": 107, "symmetry": "T2u", "allowed_in": "neither Raman nor infrared", "gruneisen_parameter": 1.5, "slope_cm-1_per_GPa": 1.8, "kinetic_energy_and_motion": "Zn 96%"}, {"frequency_cm-1": 109, "symmetry": "Eu", "allowed_in": "neither Raman nor infrared", "gruneisen_parameter": 1.5, "slope_cm-1_per_GPa": 1.9, "kinetic_energy_and_motion": "Zn 100%"}, {"frequency_cm-1": 113, "symmetry": "T2g", "allowed_in": "Raman", "gruneisen_parameter": 2.3, "slope_cm-1_per_GPa": 3.0, "kinetic_energy_and_motion": "Zn 95%"}, {"frequency_cm-1": 115, "symmetry": "T1u", "allowed_in": "infrared", "gruneisen_parameter": 1.6, "slope_cm-1_per_GPa": 2.1, "kinetic_energy_and_motion": "Zn 93%"}, {"frequency_cm-1": 123, "symmetry": "A2u", "allowed_in": "neither Raman nor infrared", "gruneisen_parameter": 2.5, "slope_cm-1_per_GPa": 3.5, "kinetic_energy_and_motion": "Zn 100%"}, {"frequency_cm-1": 123, "symmetry": "T1u", "allowed_in": "infrared", "gruneisen_parameter": 1.9, "slope_cm-1_per_GPa": 2.6, "kinetic_energy_and_motion": "Zn 92%"}, {"frequency_cm-1": 127, "symmetry": "T1u", "allowed_in": "infrared", "gruneisen_parameter": 1.6, "slope_cm-1_per_GPa": 2.3, "kinetic_energy_and_motion": "Zn 58%, Ho 42%"}, {"frequency_cm-1": 127, "symmetry": "Eu", "allowed_in": "neither Raman nor infrared", "gruneisen_parameter": 1.6, "slope_cm-1_per_GPa": 2.4, "kinetic_energy_and_motion": "Zn 100%"}, {"frequency_cm-1": 128, "symmetry": "T2g", "allowed_in": "Raman", "gruneisen_parameter": 1.9, "slope_cm-1_per_GPa": 2.8, "kinetic_energy_and_motion": "Zn 85%, Ho 15%"}, {"frequency_cm-1": 129, "symmetry": "T1g", "allowed_in": "neither Raman nor infrared", "gruneisen_parameter": 1.5, "slope_cm-1_per_GPa": 2.2, "kinetic_energy_and_motion": "Zn 87%"}, {"frequency_cm-1": 134, "symmetry": "A1g", "allowed_in": "Raman", "gruneisen_parameter": 2.5, "slope_cm-1_per_GPa": 3.8, "kinetic_energy_and_motion": "Zn 92%"}, {"frequency_cm-1": 140, "symmetry": "Eg", "allowed_in": "Raman", "gruneisen_parameter": 1.7, "slope_cm-1_per_GPa": 2.7, "kinetic_energy_and_motion": "Zn 79%, Ho 21%"}, {"frequency_cm-1": 145, "symmetry": "T2g", "allowed_in": "Raman", "gruneisen_parameter": 1.7, "slope_cm-1_per_GPa": 2.8, "kinetic_energy_and_motion": "Zn 76%, Ho 24%"}, {"frequency_cm-1": 148, "symmetry": "T1u", "allowed_in": "infrared", "gruneisen_parameter": 2.1, "slope_cm-1_per_GPa": 3.7, "kinetic_energy_and_motion": "Zn 88%"}, {"frequency_cm-1": 155, "symmetry": "T1u", "allowed_in": "infrared", "gruneisen_parameter": 2.5, "slope_cm-1_per_GPa": 4.5, "kinetic_energy_and_motion": "Zn 96%"}, {"frequency_cm-1": 159, "symmetry": "T1g", "allowed_in": "neither Raman nor infrared", "gruneisen_parameter": 1.8, "slope_cm-1_per_GPa": 3.2, "kinetic_energy_and_motion": "Zn 92%"}, {"frequency_cm-1": 161, "symmetry": "A2u", "allowed_in": "neither Raman nor infrared", "gruneisen_parameter": 2.1, "slope_cm-1_per_GPa": 3.9, "kinetic_energy_and_motion": "Zn 100%"}, {"frequency_cm-1": 165, "symmetry": "T1u", "allowed_in": "infrared", "gruneisen_parameter": 2.0, "slope_cm-1_per_GPa": 3.9, "kinetic_energy_and_motion": "Zn 97%"}, {"frequency_cm-1": 165, "symmetry": "T2u", "allowed_in": "neither Raman nor infrared", "gruneisen_parameter": 1.8, "slope_cm-1_per_GPa": 3.4, "kinetic_energy_and_motion": "Zn 94%"}, {"frequency_cm-1": 172, "symmetry": "A1g", "allowed_in": "Raman", "gruneisen_parameter": 1.93, "slope_cm-1_per_GPa": 3.8, "kinetic_energy_and_motion": "Zn 99%"}, {"frequency_cm-1": 183, "symmetry": "Eg", "allowed_in": "Raman", "gruneisen_parameter": 1.64, "slope_cm-1_per_GPa": 3.4, "kinetic_energy_and_motion": "Zn 100%"}, {"frequency_cm-1": 184, "symmetry": "T2g", "allowed_in": "Raman", "gruneisen_parameter": 1.76, "slope_cm-1_per_GPa": 3.7, "kinetic_energy_and_motion": "Zn 99%"}, {"frequency_cm-1": 195, "symmetry": "T2u", "allowed_in": "neither Raman nor infrared", "gruneisen_parameter": 1.81, "slope_cm-1_per_GPa": 4.1, "kinetic_energy_and_motion": "Zn 95%"}, {"frequency_cm-1": 196, "symmetry": "A2u", "allowed_in": "neither Raman nor infrared", "gruneisen_parameter": 1.83, "slope_cm-1_per_GPa": 4.1, "kinetic_energy_and_motion": "Zn 100%"}, {"frequency_cm-1": 230, "symmetry": "T1u", "allowed_in": "infrared", "gruneisen_parameter": 1.84, "slope_cm-1_per_GPa": 4.9, "kinetic_energy_and_motion": "Zn 100%"}, {"frequency_cm-1": 234, "symmetry": "Eu", "allowed_in": "neither Raman nor infrared", "gruneisen_parameter": 1.8, "slope_cm-1_per_GPa": 4.8, "kinetic_energy_and_motion": "Zn 100%"}], "bulk_modulus_GPa": 87}, "ground_state": {"method": "r²SCAN", "program": "our DFT code", "energy_above_hull_meV_per_atom": 17, "magnetic_order_without_4f_moments": "none"}, "notes_on_the_results": {"notes": ["If it's really a metal, free electrons largely hide the infrared lines.", "A separate calculation of its harmonic spectrum, by frozen waves, found no imaginary mode at its own wavevectors."]}, "run_times": {"this_property": ["Our DFT code, r²SCAN relaxation in a fixed cell, 3 runs (29 atoms, 6×6×6 k-mesh): from 43 s (3 steps) to 55 s (4 steps) on 16 vCPUs (Intel Xeon), summing to 2.4 min.", "Our DFT code, r²SCAN DFPT Γ-point phonons with their ground state, 3 runs (29 atoms, 6×6×6 k-mesh): 68 min to 2.9 h each on 16 vCPUs, summing to 6.6 h.", "Together these used 106 vCPU-hours."]}}